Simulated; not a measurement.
{"property": "formation energy and charge levels of a defect in a 2D semiconductor or insulator", "host": "monolayer WSe₂ (2H)", "formula": "WSe2", "defect": "Zn on a site of W", "symbol": "Zn_W", "series": ["Atoms on a site of W, in monolayer WSe₂, with what is put in changing", "Monolayers with Zn on the site of a cation, with the host changing"], "method": "Plane-wave PAW DFT in our DFT code, on a free-standing monolayer that repeats only in its plane, with no symmetry and no vibrations. r²SCAN+rVV10 made 77 rough relaxations in a cell of 48 sites at one k-point, from different sites, remade bonds, random moves and net spins, and from the lowest neutral shapes among 120 relaxations in the learned potential PET-MAD and in another. r²SCAN+rVV10 relaxed the lowest few at each charge in the main cell of 108 sites at Γ, and HSE06, which has no dispersion here, relaxed the lowest few of those, and each charge's shape at the next. r²SCAN+rVV10 also tried HSE06's lowest. rev-vdW-DF2 relaxed only r²SCAN+rVV10's lowest, or failing that HSE06's. Each of these three functionals has its own lattice, which is held. Forces were brought under 0.025 eV/Å. The charges from −2 to +2 were tried. The screened hybrid is a single point on HSE06's structure. It is r²SCAN with a share of exact exchange that follows the sheet's calculated screening, from 6% at short range to 100% at long range. Spin–orbit coupling is only in the values that name it, which are single points with any moment along the normal. Each listed charge's lowest state in the main cell was tested by our DFT code's search for lower electronic states. A charged cell is corrected to a lone defect by our own form of the dielectric-slab correction (after Komsa and others, Phys. Rev. X 4, 031044), with r²SCAN+rVV10's static polarisabilities and the far atoms' potentials.", "lab_check_and_known_error": "This kind missed its lab check for levels, sites and ionisation energies, and passed it for the type of doping. The levels were measured by tunnelling in Mo and W dichalcogenides on substrates, while these sheets are free, and are themselves uncertain by 0.1 to 0.35 eV. With spin–orbit shifts added, HSE06's one-electron levels missed 21 measured depths by 0.30 eV on average (14% of the gap, against a mark of 10%), mostly by being shallower, and ordered 87% of clearly different pairs rightly. Its charge transition levels missed 12 by 0.29 eV (15%), the screened hybrid's by 0.27 (14%), and both ordered only 55% rightly. HSE06 had the measured type of doping in 24 of 26 cases, and the site, shape or spin in 10 of 14, some of them measured on thicker crystals, and two hosts' ionisation energies missed by 3% on average. Before doubtful measurements were set aside those were 25 of 29, 10 of 15 and, for three hosts, 6%. No formation energy was checked against a measurement. In r²SCAN+rVV10, and mostly in Mo and W dichalcogenides, a cell about twice as large moved formation energies and levels by 0.02 eV on average (under 1% of the mean energy or gap), though a shallow carrier's can move by 0.2. In that functional VASP repeated 49 formation energies to 0.02 eV on average (0.7% of their mean size), and 99 levels to under 0.01 eV (0.3% of the gap). In 59 cases from across this kind, a search with three times the starts found an HSE06 state that was over 0.1 eV lower (4% of a typical gap) at 10 of 195 charges, by up to 0.85 eV, though at none in a Mo or W dichalcogenide.", "definitions": "A defect counts as named while its guests stay near their sites and no other atom leaves its own by most of a bond. Other defects of the same atoms, such as swaps, weren't searched in full. Charge transition levels are thermodynamic, between the lowest shapes and spins found at each charge, and include the weakly screened energy of charging a sheet in vacuum. Of the band gaps, only the screened hybrid's and G₀W₀'s have that energy too, so a level just beyond another method's edge (a negative depth) can be inside a free sheet's gap. The screened hybrid's depths can be a few tenths of an eV too large, as its gap is mostly wider than G₀W₀'s and lacks spin–orbit coupling. A substrate or a dielectric would narrow the gap, and make donors and acceptors shallower. A carrier spreads over the cell if its mean weight on the outer half of the atoms is over 60% of that on all. A charge that is only such a carrier isn't counted, and a method that doesn't hold a charge has no value for its levels. A defect that is positive at mid-gap acts as a donor, and one that is negative as an acceptor, while a neutral one may still be a deep trap. There two charges are given where a level lies within 0.1 eV, and a neutral defect's spread carrier counts as given up. The screening length is 2π times the in-plane polarisability. One-electron levels are Kohn–Sham eigenvalues above that method's valence band, aligned by the far atoms with no charge correction. They're among the ten bands on either side of the last filled one, less those that spread over the cell. Without spin or spin–orbit coupling each holds two electrons. HSE06's solid reservoirs have r²SCAN+rVV10's cells, which are scaled to its own minimum unless they hold layers, chains or molecules. In a limit that is rich in one of the host's elements, the monolayer sets the other's, and no further compound is considered. A method in which the monolayer is unstable against its elements has no such limits. Heights count from the bent sheet, and nearest atoms are in Å from the defect's middle, with z along the normal. Moments are Hirshfeld's. A small v is a vacancy.", "notes": ["Zn_W(0) has another spin within 0.05 eV in HSE06, so its spin is undecided.", "Zn_W(0) ended with other moments in r²SCAN+rVV10 with spin–orbit coupling than it started with.", "Zn_W(-2) has another spin within 0.05 eV in HSE06, so its spin is undecided.", "In HSE06 the level to the charge +2 lies well inside the valence band, and isn't listed.", "In HSE06 the charge +1 is stable over less than 0.15 eV, which is within the method's error."], "host_values": {"lattice_constants_Å": {"HSE06": [3.287], "r²SCAN+rVV10": [3.299], "rev-vdW-DF2": [3.304]}, "bonds_in_HSE06_Å": {"W–Se": [2.52]}, "band_gap_eV": {"HSE06": 2.08, "screened hybrid": 2.58, "r²SCAN+rVV10": 1.7, "rev-vdW-DF2": 1.6, "r²SCAN+rVV10 with spin–orbit coupling": 1.41, "G₀W₀ from r²SCAN, on HSE06's structure": 2.35}, "valence_band_from_the_vacuum_eV": {"HSE06": -5.47, "screened hybrid": -5.77, "r²SCAN+rVV10": -5.34, "rev-vdW-DF2": -5.31, "r²SCAN+rVV10 with spin–orbit coupling": -5.09}, "static_screening_length_in_r²SCAN+rVV10_Å": 44.1, "formation_energy_eV_per_formula_unit": {"HSE06": -1.94, "r²SCAN+rVV10": -1.62, "rev-vdW-DF2": -1.48}}, "formation_energy_when_neutral_eV": {"from hcp Zn and bcc W": {"HSE06": 4.39, "r²SCAN+rVV10": 4.04, "rev-vdW-DF2": 4.08}, "on the two limits": "They are lower bounds, since a guest's own compounds with the host's elements may form first, which can raise them by several eV.", "W-rich, with Zn from hcp Zn": {"HSE06": 4.39, "r²SCAN+rVV10": 4.04, "rev-vdW-DF2": 4.08}, "Se-rich, with Zn from hcp Zn": {"HSE06": 2.45, "r²SCAN+rVV10": 2.41, "rev-vdW-DF2": 2.6}}, "charge_with_the_Fermi_level_at_mid_gap": {"HSE06": "0 or -1", "screened hybrid": "0 or -1", "r²SCAN+rVV10": "0 or -1", "rev-vdW-DF2": "0 or -1"}, "charges_stable_within_the_gap": {"HSE06": [1, 0, -1], "screened hybrid": [1, 0, -1, -2]}, "charge_transition_levels": [{"transition": "(+1/0)", "from_the_vacuum_eV": {"HSE06": -5.33, "screened hybrid": -5.35, "r²SCAN+rVV10": -5.33, "rev-vdW-DF2": -5.31, "r²SCAN+rVV10 with spin–orbit coupling": -5.28}, "above_the_valence_band_eV": {"HSE06": 0.14, "screened hybrid": 0.41, "r²SCAN+rVV10": 0.01, "rev-vdW-DF2": 0.0, "r²SCAN+rVV10 with spin–orbit coupling": -0.19}, "below_the_conduction_band_eV": {"HSE06": 1.94, "screened hybrid": 2.16, "r²SCAN+rVV10": 1.69, "rev-vdW-DF2": 1.6, "r²SCAN+rVV10 with spin–orbit coupling": 1.6}}, {"transition": "(0/-1)", "from_the_vacuum_eV": {"HSE06": -4.52, "screened hybrid": -4.54, "r²SCAN+rVV10": -4.53, "rev-vdW-DF2": -4.5, "r²SCAN+rVV10 with spin–orbit coupling": -4.47}, "above_the_valence_band_eV": {"HSE06": 0.95, "screened hybrid": 1.23, "r²SCAN+rVV10": 0.81, "rev-vdW-DF2": 0.81, "r²SCAN+rVV10 with spin–orbit coupling": 0.62}, "below_the_conduction_band_eV": {"HSE06": 1.13, "screened hybrid": 1.35, "r²SCAN+rVV10": 0.89, "rev-vdW-DF2": 0.79, "r²SCAN+rVV10 with spin–orbit coupling": 0.79}}, {"transition": "(-1/-2)", "from_the_vacuum_eV": {"HSE06": -3.36, "screened hybrid": -3.38, "r²SCAN+rVV10": -3.41, "rev-vdW-DF2": -3.5, "r²SCAN+rVV10 with spin–orbit coupling": -3.41}, "above_the_valence_band_eV": {"HSE06": 2.12, "screened hybrid": 2.39, "r²SCAN+rVV10": 1.94, "rev-vdW-DF2": 1.81, "r²SCAN+rVV10 with spin–orbit coupling": 1.68}, "below_the_conduction_band_eV": {"HSE06": -0.04, "screened hybrid": 0.19, "r²SCAN+rVV10": -0.24, "rev-vdW-DF2": -0.22, "r²SCAN+rVV10 with spin–orbit coupling": -0.27}}], "agreement_of_the_methods": "HSE06, r²SCAN+rVV10 and rev-vdW-DF2 agree on the sign of the formation energy from the elements, and span 0.35 eV, or 8% of the largest. HSE06, screened hybrid, r²SCAN+rVV10 and rev-vdW-DF2 agree on its charge at mid-gap, though a level lies close to there. From the vacuum, the 4 functionals' (+1/0) levels span 0.04 eV, or 2% of HSE06's gap. From the vacuum, the 4 functionals' (0/-1) levels span 0.04 eV, or 2% of HSE06's gap. From the vacuum, the 4 functionals' (-1/-2) levels span 0.14 eV, or 7% of HSE06's gap.", "states": [{"charge": 1, "method": "HSE06", "net_spin_μB": 1, "structure": "One Zn lies on a site of W, with 6 Se at 2.61 (×4) and 2.63 (×2) Å and 4 W at 3.37 (×2) and 3.40 (×2) Å.", "largest_moments_μB": ["W 0.36", "W 0.36"], "Bader_charges_e": ["Zn +0.87"], "one_electron_levels_in_the_gap_eV": {"HSE06": ["0.13: up, filled, 66% on W, 32% on Se", "0.73: up, empty, 62% on W, 36% on Se", "0.78: up, empty, 65% on W, 31% on Se", "1.86: up, empty, 75% on W, 25% on Se", "0.77 (×2): down, empty, 62% on W, 34% on Se", "1.13: down, empty, 66% on W, 30% on Se"], "r²SCAN+rVV10 with spin–orbit coupling": ["0.20 (×2): empty", "0.29: empty", "0.38: empty", "0.50: empty", "1.25: empty"]}, "charge_correction_eV": 0.69, "nearest_atoms": ["Zn 0.00 0.00 0.00", "Se 1.72 -1.04 -1.66", "Se -1.73 -1.04 -1.66", "Se -1.73 -1.04 1.66", "Se 1.73 -1.04 1.66", "Se 0.00 2.05 1.66", "Se 0.00 2.05 -1.66", "W -3.37 -0.11 0.00", "W 3.37 -0.11 0.00", "W -1.70 -2.96 0.00", "W 1.70 -2.96 0.00", "W 1.64 2.98 0.00", "W -1.64 2.98 0.00"], "next_states_found": [{"higher_by_eV": {"HSE06": 0.28}, "net_spin_μB": 3, "structure": "One Zn lies 0.18 Å sideways from a site of W, with 6 Se at 2.57 (×4) and 2.61 (×2) Å and 2 W at 3.24 Å."}]}, {"charge": 0, "method": "HSE06", "net_spin_μB": 2, "structure": "One Zn lies on a site of W, with 6 Se at 2.59 (×2), 2.61 (×3) and 2.63 Å and 4 W at 3.37 (×2) and 3.39 (×2) Å.", "largest_moments_μB": ["W 0.40", "W 0.40", "W 0.34", "W 0.34", "Se 0.05", "Se 0.05"], "Bader_charges_e": ["Zn +0.88"], "one_electron_levels_in_the_gap_eV": {"HSE06": ["0.23 (×2): up, filled, 64% on W, 34% on Se", "0.88: up, empty, 62% on W, 34% on Se", "1.88: up, empty, 74% on W, 25% on Se", "0.05: down, filled, 86% on Se, 9% on W, 5% on Zn", "0.97: down, empty, 60% on W, 37% on Se", "1.13: down, empty, 65% on W, 33% on Se", "1.37: down, empty, 66% on W, 30% on Se"], "r²SCAN+rVV10 with spin–orbit coupling": ["0.07 (×2): filled", "0.41 (×2): empty", "0.61 (×2): empty"]}, "nearest_atoms": ["Zn 0.00 0.00 -0.02", "Se 1.72 -0.99 1.65", "Se 1.73 -1.00 -1.67", "Se -1.73 -1.05 -1.66", "Se 0.04 2.03 -1.66", "Se -1.73 -1.05 1.65", "Se 0.04 2.03 1.66", "W 1.72 -2.92 -0.01", "W 3.39 -0.03 -0.01", "W -3.36 -0.11 0.00", "W -1.58 2.97 0.00", "W -1.70 -2.96 0.00", "W 1.71 2.96 0.00"], "next_states_found": [{"higher_by_eV": {"HSE06": 0.01}, "net_spin_μB": 0, "structure": "One Zn lies on a site of W, with 6 Se at 2.60 (×3) and 2.62 (×3) Å and 4 W at 3.36 (×2) and 3.40 (×2) Å. Its moments are opposed (a broken-symmetry state), so this isn't a true gap between multiplets."}, {"higher_by_eV": {"HSE06": 0.28}, "net_spin_μB": 4, "structure": "One Zn lies 0.20 Å sideways from a site of W, with 6 Se at 2.55 (×4) and 2.64 (×2) Å and 2 W at 3.21 Å."}]}, {"charge": -1, "method": "HSE06", "net_spin_μB": 3, "structure": "One Zn lies on a site of W, with 6 Se at 2.60 Å and 6 W at 3.39 Å.", "largest_moments_μB": ["W 0.38", "W 0.38", "W 0.38", "W 0.38", "W 0.38", "W 0.38", "Zn 0.08"], "Bader_charges_e": ["Zn +0.89"], "one_electron_levels_in_the_gap_eV": {"HSE06": ["0.05 (×2): up, filled, 86% on Se, 9% on W, 5% on Zn", "0.37 (×3): up, filled, 62% on W, 35% on Se", "1.87: up, empty, 73% on W, 26% on Se", "0.17 (×2): down, filled, 86% on Se, 9% on W, 5% on Zn", "1.37 (×2): down, empty, 62% on W, 36% on Se", "1.53: down, empty, 67% on W, 29% on Se"], "r²SCAN+rVV10 with spin–orbit coupling": ["0.01 (×2): filled", "0.08: filled", "0.19: filled", "0.31: filled", "0.69: empty", "0.85 (×2): empty", "1.31: empty"]}, "charge_correction_eV": 0.78, "nearest_atoms": ["Zn 0.00 0.00 0.00", "Se 0.00 2.00 -1.66", "Se 1.74 -1.00 1.66", "Se -1.74 -1.00 -1.66", "Se -1.73 -1.00 1.66", "Se 0.00 2.01 1.66", "Se 1.74 -1.00 -1.66", "W -1.65 2.96 0.00", "W -3.39 -0.05 0.00", "W 1.74 -2.91 0.00", "W 3.39 -0.05 0.00", "W 1.66 2.96 0.00", "W -1.73 -2.91 0.00"], "next_states_found": [{"higher_by_eV": {"HSE06": 0.06}, "net_spin_μB": 1, "structure": "One Zn lies on a site of W, with 6 Se at 2.60 Å and 6 W at 3.38 (×4) and 3.40 (×2) Å. Its moments are opposed (a broken-symmetry state), so this isn't a true gap between multiplets."}]}, {"charge": -2, "method": "HSE06", "net_spin_μB": 2, "structure": "One Zn lies on a site of W, with 6 Se at 2.58 (×4), 2.62 and 2.64 Å and 4 W at 3.37 Å.", "largest_moments_μB": ["W 0.44", "W 0.44", "W 0.32", "W 0.32", "Zn 0.05"], "Bader_charges_e": ["Zn +0.91"], "one_electron_levels_in_the_gap_eV": {"HSE06": ["0.21: up, filled, 86% on Se, 10% on W, 5% on Zn", "0.25: up, filled, 86% on Se, 9% on W, 5% on Zn", "0.54 (×2): up, filled, 60% on W, 36% on Se", "0.74: up, filled, 65% on W, 32% on Se", "0.27: down, filled, 86% on Se, 9% on W, 5% on Zn", "0.33: down, filled, 86% on Se, 9% on W, 5% on Zn", "0.80: down, filled, 62% on W, 35% on Se", "1.57 (×2): down, empty, 64% on W, 34% on Se"], "r²SCAN+rVV10 with spin–orbit coupling": ["0.07: filled", "0.11 (×2): filled", "0.17: filled", "0.27: filled", "0.43: filled", "0.53: filled", "0.57: filled", "0.90: empty", "0.97: empty"]}, "charge_correction_eV": 3.06, "nearest_atoms": ["Zn 0.00 0.00 -0.01", "Se 1.71 -0.99 1.64", "Se -1.71 -1.00 -1.66", "Se 1.72 -0.99 -1.66", "Se -1.71 -0.99 1.65", "Se 0.01 2.04 -1.65", "Se 0.01 2.04 1.66", "W -1.65 -2.93 0.00", "W -3.37 -0.07 0.00", "W 1.66 -2.93 0.00", "W 3.38 -0.07 0.00", "W -1.64 3.00 0.00", "W 1.65 3.00 0.00"], "next_states_found": [{"higher_by_eV": {"HSE06": 0.03}, "net_spin_μB": 0, "structure": "One Zn lies on a site of W, with 6 Se at 2.58 (×4), 2.62 and 2.64 Å and 4 W at 3.36 (×2) and 3.38 (×2) Å. Its moments are opposed (a broken-symmetry state), so this isn't a true gap between multiplets."}]}], "lowest_neutral_shapes_of_the_search": [{"method": "r²SCAN+rVV10, roughly, in the small cell", "above_the_lowest_eV": 0.0, "net_spin_μB": 2, "structure": "One Zn lies 0.05 Å sideways from a site of W, with 6 Se at 2.58 (×2) and 2.60 (×4) Å and 5 W at 3.33, 3.37, 3.39 (×2) and 3.41 Å."}, {"method": "r²SCAN+rVV10, roughly, in the small cell", "above_the_lowest_eV": 0.11, "net_spin_μB": 0, "structure": "One Zn lies 0.52 Å along the normal and 0.31 Å sideways from a site of W, with 5 Se at 2.42 (×2), 2.49 and 2.63 (×2) Å and 2 W at 3.12 Å. From it, that site's other neighbours are 1 Se at 3.38 Å."}], "run_times": ["r²SCAN+rVV10 single point in our DFT code (48 atoms): 18 s on 4 vCPUs (AMD EPYC).", "r²SCAN+rVV10 rough relaxations of the search, up to eight in turn, in our DFT code, 21 runs (48 atoms): 39 to 1,286 s each on 4 vCPUs (AMD EPYC, Intel Xeon).", "relaxations with a learned potential, and not DFT (48 atoms): 3 s on one shared H100.", "relaxations with the learned potential PET-MAD, and not DFT (48 atoms): 81 s on 16 vCPUs (AMD EPYC).", "r²SCAN+rVV10 single point in our DFT code, 7 runs (108 atoms): 36 to 109 s each on 16 vCPUs (AMD EPYC).", "r²SCAN+rVV10 relaxation in our DFT code, 14 runs (108 atoms): 71 to 215 s each on 16 vCPUs (AMD EPYC).", "HSE06 single point in our DFT code (108 atoms): 14 s on one H200.", "HSE06 relaxation in our DFT code, 15 runs (108 atoms): 12 to 26 s each on one H200.", "HSE06 search for a lower electronic state in our DFT code, 5 runs (108 atoms): 38 to 60 s each on one H200.", "r²SCAN+rVV10 search for a lower electronic state in our DFT code, 8 runs (108 atoms): 284 to 996 s each on 16 vCPUs (AMD EPYC, Intel Xeon).", "screened hybrid single point in our DFT code (108 atoms): 24 s on one H100.", "screened hybrid single point with a search for a lower electronic state in our DFT code, 5 runs (108 atoms): 42 to 124 s each on one H200.", "rev-vdW-DF2 single point in our DFT code (108 atoms): 27 s on 16 vCPUs (AMD EPYC).", "rev-vdW-DF2 relaxation with a search for a lower electronic state in our DFT code, 5 runs (108 atoms): 94 to 251 s each on 16 vCPUs (AMD EPYC).", "r²SCAN+rVV10 spin–orbit single point in our DFT code (108 atoms): 14 s on one H100.", "r²SCAN+rVV10 spin–orbit single point with a search for a lower electronic state in our DFT code, 4 runs (108 atoms): 19 to 78 s each on one H200.", "r²SCAN+rVV10 spin–orbit single point with a search for a lower electronic state in our DFT code (108 atoms): 51 s on one H100."]}